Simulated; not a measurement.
{"formula": "AgAlS2", "space_group": "I-42d", "property": "point defect", "of": {"defect": "Si on Al's site"}, "method": {"name": "DD-RSH-CAM supercell at one k-point, with the atoms held where r²SCAN left them after a search in PBEsol, and corrected for its size", "program": "VASP 6.6.1, with our DFT code for the band gap and the permittivities, and pydefect 0.10.1 for the correction", "known_error": "Seventeen donors' levels were 0.19 eV from measured ones on average, but the six deeper than 0.1 eV were 0.4 off and the worst 1.7."}, "notes": ["Charges from +1 to −1 were calculated, in a supercell of 48 atoms whose images lie 10.4 Å apart. There, at one mean-value k-point, away from Γ, VASP relaxed nine defect structures with PBEsol, and then, with r²SCAN, the best at each charge that the defect held. A relaxation stops, often at its first step in the second functional, once it is predicted to gain under 4 meV more in the first or 8 meV in the second, and that gain is counted. One that runs out of steps may have up to 50 meV left. The size correction (after Kumagai and Oba) uses a static permittivity of 7.5 to 7.7 by axis.", "VASP then ran DD-RSH-CAM on four of the defect's structures and on the perfect cell, with the atoms held. Those are the states that were stable in r²SCAN or might become so, and the hybrid hasn't tested any other charge. The valence-band top is the perfect cell's highest level, moved by r²SCAN's step from its k-point to the true top, and the gap of 3.8 eV is DD-RSH-CAM's by our DFT code. DD-RSH-CAM's share of exact exchange falls from 100% at short range to 19% at long range, which is the inverse of the crystal's electronic permittivity, and is half way between at 0.4 Å.", "Only the nearest neighbours are listed, so longer bonds may be left out.", "The remaining notes are on the crystal's structure and ground state.", "r²SCAN puts Cu's and Ag's filled d levels too high, so such a compound's gap is typically 0.6 to 1.1 eV too narrow, and can close."], "caution": "Some of these results are doubtful; see the notes after them.", "values": {"host_band_gap_eV": 3.85, "stable_charges": [1, -1], "transition_levels": [{"charges": "+1/-1", "above_valence_band_eV": 3.38, "below_conduction_band_eV": 0.47}]}, "structure": {"cell": {"a": 5.732, "c": 10.34}, "sites": [["Ag", "4a", 0, 0, 0], ["Al", "4b", 0, 0, 0.5], ["S", "8d", 0.2953, 0.25, 0.125]], "relaxed_in": "r²SCAN", "starting_structure": "a measured one from the Crystallography Open Database"}, "ground_state": {"method": "r²SCAN", "program": "our DFT code", "energy_above_hull_meV_per_atom": 0, "magnetic_order": "none"}, "notes_on_the_results": {"notes": ["As the Fermi level rises through the gap, the defect's charge goes from +1 to −1. (+1/−1) lies 3.38 eV above the valence-band top and 0.47 eV below the conduction-band bottom. It takes more than one electron at once (negative U), and there the charge 0 lies 0.28 eV higher.", "Counting from the valence-band top, the study from r²SCAN's energies, in HSE06's gap of 3.2 eV, has (+1/0) at 2.75 eV; (0/−1) unsettled at 2.83 eV. That puts (+1/0) 0.41 eV below HSE06's conduction-band bottom. That study's energy at a charge of 0 isn't plain r²SCAN's, whose self-interaction tends to spread a carrier. The trapped electron's energy is taken from its orbital, as calculated in the same structure without that carrier. Not all of that study's levels are settled.", "At a charge of +1, it has 4 S at 2.15 Å, where Al had 4 S at 2.26 Å. At a charge of −1, it has 3 S at 2.27 Å and 1 Ag at 2.64 Å, where Al had 4 S at 2.26 Å, and lies 1.5 Å off the site.", "With self-interaction taken out, the study in r²SCAN traps an electron 0.41 eV from the conduction-band bottom, at a charge of 0. Methods can differ by half an eV or more on such a carrier, even on one structure."]}, "run_times": {"this_property": ["Our DFT code, r²SCAN DFPT permittivity and Born charges with their ground state (8 atoms, 5×5×5 k-mesh, 5×5×5 k-mesh for the density and further k-points of its own for the field's response): 23 s on 16 vCPUs (Intel Xeon).", "Our DFT code, RPA@r²SCAN dielectric matrix at one q-point with its ground state (8 atoms, 4 k-points, 709 empty bands, 150 eV screening cutoff): 8 s on 16 vCPUs (AMD EPYC).", "Our DFT code, DD-RSH-CAM single point (8 atoms, 75 k-points): 18 s on 16 vCPUs (AMD EPYC).", "Our DFT code, DD-RSH-CAM's screened stand-in single point with band energies (8 atoms, 75 k-points, bands at 2 k-points): 32 s on 16 vCPUs (AMD EPYC).", "Our DFT code, r²SCAN single point (8 atoms, 75 k-points): 3 s on 4 vCPUs (AMD EPYC).", "Our DFT code, HSE06 single point with band energies (8 atoms, 75 k-points, bands at 2 k-points): 19 s on 16 vCPUs (AMD EPYC).", "Our DFT code, r²SCAN single point with band energies (8 atoms, 5×5×5 k-mesh, bands at 4 k-points): 4 s on 4 vCPUs (AMD EPYC).", "Our DFT code, r²SCAN DFPT Γ-point phonons, permittivity and Born charges with their ground state (8 atoms, 5×5×5 k-mesh, 5×5×5 k-mesh for the density and further k-points of its own for the field's response): 40 s on 16 vCPUs (Intel Xeon).", "pydefect, finite-size charge corrections, 16 runs: 2 to 3 s each on 4 vCPUs (AMD EPYC), summing to 35 s.", "Its runs, timed or not, include those on the perfect crystal, and the semilocal search for the defect's structures."]}}